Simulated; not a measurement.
{"material": "amorphous SiO₂/largely crystalline HfO₂ with an oxide layer of 50% Al and 50% Eu", "family": "dipole layers between amorphous silica and largely crystalline hafnia", "design": {"dopant": "Eu", "codopant": "Al", "share": 50}, "added_cations_1e14_per_cm2": {"Al": 3.63, "Eu": 3.63}, "method": "Learned potentials made this structure. NEP89 quenched the two films, and PET-MAD relaxed them, and then, with every mass set to 25 u, melted the middle of the stack at 5000 K, held it at 3200 K for 4.5 ps, cooled it to 1400 K in 9 ps and then to 100 K, and relaxed it. r²SCAN in VASP at 420 eV (PAW, Γ point, dipole correction) then relaxed it for up to 12 steps, towards 0.12 eV/Å. Atoms tagged 0 stayed where the potentials put them, and those tagged 2 moved as one body. A threshold shift is the vacuum step of a blank, which is the same stack with a layer of HfO₂, less this stack's. The learned potential is poor for open 4f shells, so it melted Y in place of Eu, and only the DFT relaxation tells the two apart. There Eu is trivalent, with its 4f electrons held in the core, so their levels are left out of the gap. Our DFT code has no PAW file of Eu, Gd or Yb with 4f in the core, so VASP calculated these cells. The undoped ones are our DFT code's.", "check_against_measurements": "This method missed its check: for six elements, differences between mean shifts were 0.32 V off, where 0.25 was allowed and predicting no change gives 0.44. That supports a large change's direction, and not its size. The other quantities are unchecked. Measured with Al alone, in other stacks: +40 mV for each 10¹⁴/cm² (Suarez-Segovia et al., IEEE Electron Device Letters), and +0.12 V for 0.56 nm of its oxide (Zheng et al., IEEE Transactions on Electron Devices, 2022). No measured shift was compared for Eu.", "limits": "There is no silicon channel, gate metal or fixed charge, and the layer was put at the interface by hand. The potentials have no explicit long-range electrostatics. PET-MAD's energies favour large dipoles more than r²SCAN's do, so it probably exaggerates differences between layers. The slab's free faces can set its gap. The melt's height is fixed by an assumed volume for each oxide, which the added thickness mostly repeats.", "note": "This is one small glass. Its step scatters from glass to glass by 0.6 to 1.2 V, depending on the layer, so only the mean of many is a prediction. A state's shares are of its weight inside VASP's PAW spheres, and another division would give other shares.", "zero_of_the_shifts": "The blank only adds HfO₂ to HfO₂, which should shift nothing, yet its vacuum step lies 0.26 ± 0.05 V from that of the stack with no layer, for an unknown cause. So the zero of these shifts is unsure by about that much, and those from the blank were mostly more negative than the measured ones. This layer's mean shift is negative from the blank and positive from the stack with no layer, so the calculation doesn't show which way it moves a threshold.", "threshold_shift_of_all_cells_V": {"mean": -0.202, "standard_error": 0.072, "cells": 128, "mean_from_the_stack_with_no_layer": 0.062}, "r2SCAN": {"vacuum_step_hafnia_less_silica_eV": -1.825, "slab_gap_eV": 4.216, "highest_filled_state_shares": {"Si": 0.01, "O": 0.99, "Hf": 0.0, "Al": 0.0, "Eu": 0.0}, "lowest_empty_state_shares": {"Si": 0.01, "O": 0.2, "Hf": 0.39, "Al": 0.01, "Eu": 0.38}, "threshold_shift_V": 0.352, "largest_force_left_eV_per_angstrom": 0.117, "dopants": {"Al": {"effective_coordination_number": 3.94, "oxygen_bond_angstrom": 1.776, "share_of_its_oxygens_on_Si": 0.36, "share_of_its_oxygens_on_Hf": 0.57}, "Eu": {"effective_coordination_number": 5.15, "oxygen_bond_angstrom": 2.294, "share_of_its_oxygens_on_Si": 0.33, "share_of_its_oxygens_on_Hf": 0.6}}, "Si_O_Si_bridges": 43, "oxygens_on_one_Si": 10, "O_O_bonds": 0}, "structure_from_the_learned_potentials": {"cell_angstrom": [10.5, 10.5, 29.0], "elements": "Si Si O O O O O Si O O Si O O O Si O O O Si O O Si Si O O O O Si O O O O Si O Si O Si O Si O O O O O Si O Si Si Si O O Si Si O O O O O O Si O O O O O Si O Si Si O Si O O O O Hf O Hf Hf Hf O O O O O O Hf Hf Hf O O O Hf Hf Hf O O O O O Hf O O O O Hf Hf O O Hf O Hf O O O Hf Hf O O O Hf Hf O O Hf O Hf Hf O Hf O Hf O O O O O O O O O O O O Al O O O O Eu O Al O Eu O Eu O O Al O O Al O Eu", "tags": "00011101010000001100100100011011000111101101111110000000010110110001011022212212211211211212211211212222111122221212121212111122212211111111222211111111111111111111", "positions_angstrom": [[7.484, 8.54, 6.313], [7.099, 0.85, 6.302], [1.597, 6.34, 5.971], [8.371, 9.448, 11.553], [5.15, 5.309, 12.345], [6.588, 0.117, 9.81], [4.735, 9.194, 8.98], [3.615, 8.789, 11.789], [6.748, 2.186, 5.435], [10.022, 3.19, 11.623], [2.865, 2.581, 6.438], [6.34, 3.605, 7.546], [8.898, 7.745, 6.36], [1.711, 3.65, 6.001], [1.023, 4.974, 6.612], [5.766, 0.5, 7.201], [2.644, 7.617, 12.455], [8.693, 4.985, 12.766], [5.43, 6.338, 6.076], [4.28, 2.982, 5.798], [6.232, 3.008, 11.435], [6.027, 9.98, 8.452], [9.657, 0.68, 8.132], [0.559, 5.896, 12.396], [5.428, 6.012, 7.692], [2.886, 7.628, 7.928], [1.308, 4.886, 8.214], [5.101, 5.627, 13.977], [1.693, 6.53, 10.227], [9.919, 5.189, 6.42], [3.392, 1.341, 10.518], [0.246, 8.464, 11.35], [6.574, 5.019, 8.328], [10.076, 2.051, 8.926], [5.82, 3.424, 6.005], [1.553, 2.945, 10.214], [3.097, 1.183, 12.111], [3.954, 4.533, 14.557], [1.265, 7.205, 11.651], [6.456, 7.503, 5.647], [6.484, 0.507, 12.65], [9.899, 5.235, 10.171], [7.07, 8.876, 7.861], [3.226, 10.165, 12.597], [5.398, 4.354, 11.024], [6.368, 5.024, 9.923], [9.91, 4.85, 11.751], [5.934, 2.015, 12.654], [9.786, 9.717, 10.829], [3.097, 2.569, 8.037], [2.08, 8.963, 5.841], [1.762, 10.338, 6.672], [2.645, 7.499, 6.323], [8.332, 1.097, 7.321], [2.472, 10.2, 8.116], [7.482, 9.965, 5.501], [10.321, 6.966, 8.371], [2.766, 8.911, 10.392], [4.007, 6.961, 5.634], [0.592, 5.877, 9.273], [6.573, 2.571, 14.014], [2.395, 1.121, 5.917], [9.569, 9.935, 9.206], [4.026, 3.886, 10.254], [0.201, 0.15, 7.001], [9.241, 6.435, 7.25], [7.943, 5.784, 7.941], [0.14, 2.179, 10.489], [3.154, 8.936, 8.849], [0.062, 0.673, 11.158], [3.045, 2.718, 9.656], [5.884, 4.93, 5.349], [5.555, 4.164, 21.635], [5.557, 7.665, 21.628], [8.083, 0.671, 21.829], [0.153, 7.67, 19.508], [8.08, 7.669, 21.826], [4.299, 0.664, 23.212], [5.442, 0.618, 19.505], [9.548, 4.167, 23.224], [2.829, 7.661, 21.819], [4.363, 7.97, 17.554], [4.176, 3.76, 17.675], [0.308, 0.677, 21.631], [9.482, 9.507, 19.445], [9.439, 5.909, 19.918], [4.3, 4.162, 23.218], [0.131, 0.733, 19.5], [8.096, 9.283, 17.994], [5.588, 2.416, 23.592], [4.182, 9.381, 19.686], [0.304, 4.164, 21.641], [9.549, 7.668, 23.213], [8.039, 2.481, 18.282], [0.092, 4.165, 19.543], [3.149, 2.41, 23.647], [1.791, 7.469, 18.162], [1.721, 4.335, 18.21], [0.34, 9.419, 23.575], [9.442, 2.465, 19.87], [1.717, 9.415, 22.108], [0.306, 7.663, 21.63], [2.833, 0.667, 21.822], [3.15, 9.412, 23.633], [9.246, 4.248, 17.944], [2.794, 9.299, 18.232], [5.263, 4.124, 19.471], [9.374, 7.48, 17.924], [8.399, 5.922, 23.645], [9.552, 0.668, 23.215], [5.559, 0.674, 21.633], [1.713, 2.414, 22.121], [1.45, 9.391, 19.929], [5.588, 9.415, 23.579], [1.472, 2.399, 19.879], [6.965, 5.917, 22.117], [2.844, 2.862, 14.483], [8.08, 4.168, 21.838], [6.952, 0.579, 18.107], [3.15, 5.917, 23.643], [5.419, 7.689, 19.401], [6.967, 9.419, 22.116], [4.142, 2.358, 19.724], [4.305, 2.076, 12.831], [8.092, 5.927, 18.459], [1.404, 5.932, 20.075], [4.297, 7.662, 23.207], [1.712, 5.912, 22.12], [8.401, 9.418, 23.644], [2.718, 2.444, 18.206], [0.339, 5.919, 23.592], [6.964, 2.418, 22.123], [4.265, 1.864, 15.423], [1.924, 1.925, 12.967], [5.588, 9.753, 15.578], [1.685, 2.461, 16.004], [6.677, 2.45, 19.899], [6.466, 5.155, 14.762], [9.588, 1.21, 17.772], [8.763, 9.788, 16.16], [8.401, 2.417, 23.651], [5.588, 5.916, 23.584], [0.34, 2.414, 23.594], [2.829, 4.163, 21.835], [6.65, 9.787, 11.343], [4.135, 5.912, 19.353], [1.563, 0.538, 17.959], [5.218, 8.72, 11.692], [6.698, 9.343, 19.934], [8.412, 3.673, 14.373], [4.692, 7.085, 14.558], [4.517, 8.29, 15.8], [6.699, 4.314, 18.009], [0.142, 0.773, 15.98], [6.663, 5.944, 19.975], [7.442, 0.542, 14.95], [7.475, 2.474, 16.304], [6.889, 7.605, 17.962], [4.268, 0.284, 16.106], [3.047, 9.491, 16.022], [9.337, 1.678, 14.568], [2.5, 5.883, 18.693], [4.122, 0.67, 17.823], [5.629, 3.61, 16.083]]}, "structure_after_r2SCAN": {"cell_angstrom": [10.5, 10.5, 29.0], "elements": "Si Si O O O O O Si O O Si O O O Si O O O Si O O Si Si O O O O Si O O O O Si O Si O Si O Si O O O O O Si O Si Si Si O O Si Si O O O O O O Si O O O O O Si O Si Si O Si O O O O Hf O Hf Hf Hf O O O O O O Hf Hf Hf O O O Hf Hf Hf O O O O O Hf O O O O Hf Hf O O Hf O Hf O O O Hf Hf O O O Hf Hf O O Hf O Hf Hf O Hf O Hf O O O O O O O O O O O O Al O O O O Eu O Al O Eu O Eu O O Al O O Al O Eu", "tags": "00011101010000001100100100011011000111101101111110000000010110110001011022212212211211211212211211212222111122221212121212111122212211111111222211111111111111111111", "positions_angstrom": [[7.484, 8.54, 6.313], [7.099, 0.85, 6.302], [1.597, 6.34, 5.971], [8.376, 9.392, 11.542], [5.181, 5.177, 12.325], [6.595, 0.094, 9.817], [4.735, 9.194, 8.98], [3.647, 8.721, 11.777], [6.748, 2.186, 5.435], [10.022, 3.193, 11.65], [2.865, 2.581, 6.438], [6.34, 3.605, 7.546], [8.898, 7.745, 6.36], [1.711, 3.65, 6.001], [1.023, 4.974, 6.612], [5.766, 0.5, 7.201], [2.648, 7.586, 12.459], [8.675, 4.995, 12.754], [5.43, 6.338, 6.076], [4.28, 2.982, 5.798], [6.269, 2.901, 11.325], [6.027, 9.98, 8.452], [9.657, 0.68, 8.132], [0.547, 5.898, 12.387], [5.428, 6.012, 7.692], [2.886, 7.628, 7.928], [1.308, 4.886, 8.214], [5.141, 5.481, 13.947], [1.694, 6.518, 10.227], [9.919, 5.189, 6.42], [3.381, 1.288, 10.486], [0.266, 8.47, 11.358], [6.574, 5.019, 8.328], [10.076, 2.051, 8.926], [5.82, 3.424, 6.005], [1.554, 2.919, 10.238], [3.149, 1.12, 12.08], [4.012, 4.35, 14.524], [1.271, 7.196, 11.647], [6.456, 7.503, 5.647], [6.453, 0.399, 12.603], [9.899, 5.218, 10.159], [7.07, 8.876, 7.861], [3.322, 10.112, 12.589], [5.425, 4.266, 10.986], [6.374, 5.005, 9.917], [9.89, 4.868, 11.742], [5.995, 1.936, 12.573], [9.786, 9.704, 10.825], [3.097, 2.569, 8.037], [2.08, 8.963, 5.841], [1.762, 10.338, 6.672], [2.645, 7.499, 6.323], [8.332, 1.097, 7.321], [2.472, 10.2, 8.116], [7.482, 9.965, 5.501], [10.321, 6.966, 8.371], [2.777, 8.882, 10.396], [4.007, 6.961, 5.634], [0.592, 5.873, 9.268], [6.719, 2.493, 13.891], [2.395, 1.121, 5.917], [9.572, 9.937, 9.207], [4.034, 3.832, 10.246], [0.201, 0.15, 7.001], [9.241, 6.435, 7.25], [7.943, 5.784, 7.941], [0.128, 2.173, 10.498], [3.154, 8.936, 8.849], [0.03, 0.672, 11.174], [3.038, 2.684, 9.65], [5.884, 4.93, 5.349], [5.527, 3.921, 21.534], [5.53, 7.421, 21.527], [8.055, 0.428, 21.728], [0.151, 7.435, 19.423], [8.052, 7.426, 21.725], [4.271, 0.421, 23.111], [5.461, 0.392, 19.418], [9.52, 3.923, 23.123], [2.801, 7.418, 21.718], [4.339, 7.716, 17.513], [4.2, 3.507, 17.628], [0.28, 0.434, 21.53], [9.494, 9.285, 19.325], [9.444, 5.668, 19.852], [4.272, 3.919, 23.116], [0.141, 0.502, 19.408], [8.081, 9.009, 17.928], [5.561, 2.173, 23.491], [4.195, 9.15, 19.621], [0.276, 3.921, 21.54], [9.521, 7.424, 23.112], [8.087, 2.228, 18.216], [0.1, 3.928, 19.453], [3.121, 2.167, 23.546], [1.782, 7.242, 18.09], [1.733, 4.096, 18.136], [0.312, 9.176, 23.474], [9.44, 2.232, 19.795], [1.689, 9.172, 22.007], [0.279, 7.42, 21.529], [2.805, 0.424, 21.72], [3.122, 9.169, 23.532], [9.266, 4.029, 17.872], [2.806, 9.061, 18.191], [5.257, 3.865, 19.404], [9.356, 7.232, 17.874], [8.371, 5.679, 23.544], [9.524, 0.425, 23.114], [5.532, 0.431, 21.532], [1.685, 2.171, 22.02], [1.444, 9.131, 19.859], [5.56, 9.172, 23.478], [1.46, 2.17, 19.796], [6.937, 5.674, 22.016], [2.994, 2.646, 14.48], [8.052, 3.924, 21.737], [6.999, 0.353, 18.033], [3.122, 5.674, 23.542], [5.411, 7.436, 19.322], [6.939, 9.176, 22.015], [4.148, 2.113, 19.671], [4.362, 2.037, 12.773], [8.097, 5.68, 18.419], [1.399, 5.696, 19.981], [4.27, 7.418, 23.106], [1.684, 5.668, 22.019], [8.374, 9.175, 23.543], [2.73, 2.207, 18.142], [0.311, 5.676, 23.49], [6.937, 2.175, 22.022], [4.461, 1.6, 15.302], [1.981, 1.813, 12.985], [5.622, 9.485, 15.604], [1.913, 2.144, 16.031], [6.676, 2.19, 19.821], [6.513, 5.062, 14.734], [9.682, 1.04, 17.672], [8.796, 9.537, 16.13], [8.373, 2.174, 23.55], [5.56, 5.673, 23.483], [0.313, 2.171, 23.493], [2.801, 3.92, 21.734], [6.654, 9.688, 11.308], [4.134, 5.664, 19.274], [1.611, 0.275, 17.944], [5.246, 8.603, 11.657], [6.699, 9.095, 19.829], [8.617, 3.504, 14.316], [4.658, 6.914, 14.505], [4.502, 8.074, 15.772], [6.746, 4.046, 18.003], [0.254, 0.393, 15.877], [6.652, 5.712, 19.903], [7.459, 0.341, 14.89], [7.593, 2.259, 16.227], [6.874, 7.337, 17.89], [4.31, 0.06, 16.056], [3.058, 9.292, 15.981], [9.456, 1.424, 14.499], [2.501, 5.652, 18.603], [4.155, 0.451, 17.763], [5.737, 3.444, 16.029]]}, "run_times": ["melt and quench of 2 cells with the learned potential PET-MAD, 64 runs (164 atoms): 2,429 to 6,359 s each on 4 vCPUs (AMD EPYC, Intel Xeon).", "r²SCAN relaxation in VASP, 128 runs (164 atoms): 1,006 to 4,947 s each on 16 vCPUs (AMD EPYC, Intel Xeon).", "HSE06 single point in VASP, 4 runs (164 atoms): 1,212 to 1,855 s each on 16 vCPUs (AMD EPYC)."]}